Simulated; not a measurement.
{"formula": "Rb3KRu2O8", "space_group": "P-3m1", "property": "altermagnetism and spin splitting", "method": {"name": "r²SCAN", "program": "dft", "known_error": "Its classing of a given order agreed with a second analysis for all 137 antiferromagnets in our tests, so it is as sure as the calculated order and structure."}, "notes": ["These values belong to the calculated collinear order, which may well not be the real one, and another order would have others.", "The remaining notes are on the crystal's structure and ground state.", "r²SCAN can choose the wrong magnetic order, or give one to a crystal that really has none."], "caution": "The crystal's structure or ground state is in some doubt; see the notes after the results.", "values": {"is_altermagnet": false, "largest_spin_moment_within_a_sphere_μB": 0.79}, "structure": {"cell": {"a": 6.249, "c": 8.082}, "sites": [["Rb", "1a", 0, 0, 0], ["Rb", "2d", "1/3", "2/3", 0.3466], ["K", "1b", 0, 0, 0.5], ["Ru", "2d", "1/3", "2/3", 0.7971], ["O", "2d", "1/3", "2/3", 0.0129], ["O", "6i", 0.1823, 0.8177, 0.7102]], "relaxed_in": "r²SCAN", "starting_structure": "a calculated one from the Alexandria database"}, "ground_state": {"method": "r²SCAN", "program": "dft", "energy_above_hull_meV_per_atom": 8, "magnetic_order": "antiferromagnetic"}, "notes_on_the_results": {"notes": ["In the calculated order, spins are opposed in 1/3 of the Ru–Ru pairs at 4.88 Å and in 2/3 at 6.01 Å. The real crystal's pattern can be another.", "It isn't an altermagnet, since a translation takes one spin's atoms to the other's, which makes the two spins' bands the same at every k-point. None of the orders that were searched is one.", "The remaining notes are on the crystal's structure and ground state.", "Without a U, the gap in r²SCAN of a compound with moments on an open d shell can be several times too narrow.", "The ground state leaves out spin–orbit coupling, which is strong on Ru, and can change or remove the moments, and with them the order and any gap."]}}